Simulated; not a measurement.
{"formula": "Y3MgCu2AgIn2", "space_group": "Amm2", "property": "plasma frequency and Fermi velocity", "method": {"name": "r²SCAN", "program": "The DFT code and BoltzTraP2 26.3.1", "known_error": "In our tests on 28 metals, its plasma frequencies missed the measured ones by 13% in the median and were mostly too high, most of all in the magnets Fe and FeSn, at 1.7 and 2.6 times the measured."}, "notes": ["BoltzTraP2 interpolated the bands from 480 irreducible k-points. The sums over the Fermi surface are at 300 K, without spin–orbit coupling. The plasma frequency is Drude's, unscreened. All electrons are taken to have one mean free path λ, which isn't calculated. Correlations that make electrons heavier are left out."], "values": {"plasma_frequency_eV": 3.64, "rms_fermi_velocity_1e5_m_per_s": 4.13, "resistivity_times_mean_free_path_1e-16_ohm_m2": 16.7, "lowest_plasma_frequency_eV": 2.68, "highest_plasma_frequency_eV": 5.04, "resistivity_times_mean_free_path_along_best_axis_1e-16_ohm_m2": 9.22, "resistivity_times_mean_free_path_along_worst_axis_1e-16_ohm_m2": 29.1}, "structure": {"cell": {"a": 4.057, "b": 12.989, "c": 7.471}, "sites": [["Y", "2a", 0, 0, 0], ["Y", "4d", 0, 0.2084, 0.3791], ["Mg", "2b", 0.5, 0, 0.3341], ["Cu", "4e", 0.5, 0.1653, 0.0855], ["Ag", "2a", 0, 0, 0.5804], ["In", "4e", 0.5, 0.1308, 0.7139]], "relaxed_in": "r²SCAN", "starting_structure": "a calculated one from the Open Quantum Materials Database"}, "ground_state": {"method": "r²SCAN", "program": "dft", "energy_above_hull_meV_per_atom": 37, "magnetic_order": "none"}, "notes_on_the_results": {"notes": ["The plasma frequency is 5.04 eV along a, 2.68 along c and 2.68 along b, with a root mean square of 3.64. On their own k-mesh, these sums have 0.65 states per eV and atom at the Fermi level.", "The resistivity times λ is 9.22 × 10⁻¹⁶ Ω m² along a, 27.6 along c and 29.1 along b, with a harmonic mean of 16.7."]}, "run_times": {"this_property": ["r²SCAN single point with band energies (9 atoms, 224 k-points, bands at 79 k-points): 38 s on 4 vCPUs (AMD EPYC).", "r²SCAN single point with band energies, 4 runs (9 atoms, 224 k-points): from 18 s (bands at 195 k-points) to 29 s (bands at 480 k-points) on 16 vCPUs (AMD EPYC), summing to 97 s.", "BoltzTraP2, band interpolation and Boltzmann transport, 3 runs (9 atoms, 6 bands): from 5 s (79 irreducible k-points) to 6 s (480 irreducible k-points) on 4 vCPUs (AMD EPYC), summing to 16 s.", "Together these used 29 vCPU-minutes."]}}